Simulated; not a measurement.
{"formula": "HfTi4In5", "space_group": "P4/mmm", "property": "altermagnetism and spin splitting", "method": {"name": "r²SCAN", "program": "dft", "known_error": "Its classing of a given order agreed with a second analysis for all 137 antiferromagnets in our tests, so it is as sure as the calculated order and structure."}, "notes": ["The values leave out spin–orbit coupling."], "caution": "The crystal's structure or ground state is in some doubt; see the notes after the results.", "structure": {"cell": {"a": 3.006, "c": 21.765}, "sites": [["Hf", "1a", 0, 0, 0], ["Ti", "2g", 0, 0, 0.2034], ["Ti", "2g", 0, 0, 0.4013], ["In", "1d", 0.5, 0.5, 0.5], ["In", "2h", 0.5, 0.5, 0.1054], ["In", "2h", 0.5, 0.5, 0.3025]], "relaxed_in": "r²SCAN", "starting_structure": "a calculated one from the Alexandria database"}, "values": {"is_altermagnet": false, "largest_spin_moment_within_a_sphere_μB": 0.88}, "ground_state": {"method": "r²SCAN", "program": "dft", "energy_above_hull_meV_per_atom": 7, "magnetic_order": "antiferromagnetic"}, "notes_on_the_results": {"notes": ["In the calculated order, spins are opposed in half of the Ti1–Ti1 pairs at 3.01 Å and in half of the Ti2–Ti2 pairs at 3.01 Å. An element's sites are numbered as they come in the structure. The real crystal's pattern can be another.", "It isn't an altermagnet, since a translation takes one spin's atoms to the other's, which makes the two spins' bands the same at every k-point. None of the orders that were searched is one.", "The remaining notes are on the crystal's structure and ground state.", "Only some starts reach its moments, and DFT often gives such a metal moments that the real one lacks, so this one's may not be real.", "In its magnetic order, a distortion strains the crystal by up to 0.5%, which is averaged out in the structure that is given."]}}